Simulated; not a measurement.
{"formula": "LiCa2Si3", "space_group": "Pnnm", "property": "electric field gradients and quadrupole couplings", "method": {"name": "r²SCAN", "program": "dft", "known_error": "In our tests on 74 crystals, 83 quadrupole couplings of various elements lay typically 10% from the measured ones, and within 25% four times in five, though small ones can be far off."}, "notes": ["The gradients are for atoms at rest. Vzz is the tensor's principal value of largest size. A coupling is the size of eQVzz/h, for the isotope's tabulated quadrupole moment Q (Stone, IAEA, INDC(NDS)-0833, 2021). A site's number counts its element's sites in the structure's order."], "caution": "Some of these results are doubtful; see the notes after them.", "structure": {"cell": {"a": 10.496, "b": 11.23, "c": 4.378}, "sites": [["Li", "4g", 0.1398, 0.2186, 0], ["Ca", "4g", 0.178, 0.9265, 0], ["Ca", "4g", 0.4495, 0.1507, 0], ["Si", "4g", 0.1081, 0.4609, 0], ["Si", "4g", 0.2446, 0.6329, 0], ["Si", "4g", 0.4651, 0.5985, 0]], "relaxed_in": "r²SCAN", "starting_structure": "a measured one from the Crystallography Open Database"}, "values": {"sites": {"Li": {"Vzz_1e21_V_per_m2": -0.02}, "Ca1": {"Vzz_1e21_V_per_m2": -1.34, "asymmetry": 0.11, "isotope": "43Ca", "quadrupole_coupling_size_MHz": 1.33, "highest_NQR_line_MHz": 0.284}, "Ca2": {"Vzz_1e21_V_per_m2": 0.7, "asymmetry": 0.9, "isotope": "43Ca", "quadrupole_coupling_size_MHz": 0.693, "highest_NQR_line_MHz": 0.135}, "Si1": {"Vzz_1e21_V_per_m2": 2.57, "asymmetry": 0.58}, "Si2": {"Vzz_1e21_V_per_m2": 2.26, "asymmetry": 0.17}, "Si3": {"Vzz_1e21_V_per_m2": -2.2, "asymmetry": 0.13}}}, "ground_state": {"method": "r²SCAN", "program": "dft", "energy_above_hull_meV_per_atom": 0, "magnetic_order": "none"}, "notes_on_the_results": {"notes": ["At Ca1, Ca2, Si1, Si2 and Si3, a coarser mesh of k-points may change the gradient by up to a quarter, or by 0.04 × 10²¹ V/m² where it is small.", "At Li the asymmetry comes out as 0.94, with Vzz towards a neighbouring Si, and 7Li's coupling and highest NQR line as 0.023 and 0.013 MHz. Only Vzz is given as a value, and it shows only that the gradient is near zero, since in a metal so small a one may be mostly the k-mesh's noise.", "Where the asymmetry is near 1, Vzz's sign and axis say little.", "The remaining notes are on the crystal's structure and ground state.", "Learned potentials relaxed some other structures of this formula and put them higher, and DFT didn't calculate them, so one may still be lower."]}, "run_times": {"this_property": ["r²SCAN single point with electric field gradients, 2 runs (24 atoms): 11 s (192 k-points) and 19 s (360 k-points) on 16 vCPUs (AMD EPYC)."]}}